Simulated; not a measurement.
{"formula": "MgVP4O12", "space_group": "C2/c", "property": "magnetic ground state among collinear orders", "method": {"name": "r²SCAN+U (U = 1 eV on V)", "program": "dft", "known_error": "On oxides and halides with a U in our tests, it told rightly whether a magnet has a net moment or is an antiferromagnet in 158 of 184, missed measured ordered moments by 0.3 μB on average, and gave an order to 10 of 11 that really have none. Its competing phases and elements may have used one too. Put on one zero, their energies agreed within 0.13 meV per atom in nine of ten, but about one magnetic run in fifty ended in another state."}, "notes": ["The moments are spins alone, and a site's is that within a sphere whose radius is about 0.4 of its atom's shortest bond.", "In our tests on oxides, the gap in r²SCAN with a U missed measured ones by 0.5 eV on average, and was about as often too wide as too narrow."], "caution": "Some of these results are doubtful; see the notes after them.", "values": {"magnetic_order": "ferromagnetic", "kind_of_order_is_decided_in_this_method": false, "net_moment_μB_per_formula_unit": 3.0, "magnetisation_T": 0.16, "site_moments_μB": {"V": 2.25}, "list_of_orders": [{"order": "spins opposed in all of the V–V pairs at 5.61 Å, none at 6.56 Å and all at 7.22 Å", "energy_meV_per_magnetic_atom": 0.0}, {"order": "parallel spins", "energy_meV_per_magnetic_atom": 0}, {"order": "spins opposed in half of the V–V pairs at 5.61 Å, half at 6.56 Å and all at 7.22 Å", "energy_meV_per_magnetic_atom": 0.2}, {"order": "spins opposed in half of the V–V pairs at 5.61 Å, half at 6.56 Å and none at 7.22 Å", "energy_meV_per_magnetic_atom": 0.2}]}, "structure": {"cell": {"a": 11.82, "b": 8.289, "c": 10.165, "beta": 119.17}, "sites": [["Mg", "4e", 0, 0.5489, 0.25], ["V", "4c", 0.25, 0.25, 0], ["P", "8f", 0.01, 0.2397, 0.479], ["P", "8f", 0.1967, 0.0105, 0.6933], ["O", "8f", 0.0279, 0.379, 0.4021], ["O", "8f", 0.0443, 0.2641, 0.9152], ["O", "8f", 0.0757, 0.1067, 0.1439], ["O", "8f", 0.1454, 0.1483, 0.5671], ["O", "8f", 0.1995, 0.423, 0.8236], ["O", "8f", 0.2309, 0.0759, 0.8424]], "relaxed_in": "r²SCAN+U (U = 1 eV on V)", "starting_structure": "a calculated one from the Materials Project"}, "ground_state": {"method": "r²SCAN+U", "program": "dft", "energy_above_hull_meV_per_atom": 8}, "notes_on_the_results": {"notes": ["By their coarse meshes of k-points, the list's energies can be several meV off.", "The lowest orders that were compared lie within 1 meV per magnetic atom of each other, so in this method the crystal would order only below about 10 K, if at all, unless other pairs of spins couple more strongly.", "The magnetic order is undecided, since the lowest states are too close to rank with confidence. One of them has opposed spins and no net moment, and the values are for another.", "This is the lowest state found from seven collinear starts. The list's distances and energies, per V, are from rougher runs with fewer k-points, on the structure relaxed from parallel spins. With the full k-points, and relaxed only where that promised a gain, the best other state lies within 0.1 meV per V of it. In the rougher runs, an opposed order at +0.4 meV per V has a gap in r²SCAN+U that is 0.12 eV wider than parallel spins'. The list leaves out further states, from +0.4 up."]}}